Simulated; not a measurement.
{"formula": "Al2SeO6", "space_group": "Pnnm", "property": "band gap under pressure", "method": {"name": "r²SCAN, from cells of slightly less and more volume with the shape and atoms relaxed, at 0 K", "program": "dft", "known_error": "In our tests of r²SCAN on nine mostly stiff crystals without moments, the gap's dE/d ln V was on average 1.0 eV from the measured one and its dE/dP 7 meV per GPa, though a soft crystal's error per GPa can be many times that."}, "notes": ["The remaining notes are on the crystal's structure and ground state.", "The gap in r²SCAN is typically 20 to 30% too narrow, by our tests."], "values": {"gap_slope_with_pressure_meV_per_GPa": 39.6, "gap_slope_with_log_volume_eV": -6.67, "least_direct_gap_slope_with_log_volume_eV": -6.67, "hydrostatic_bulk_modulus_GPa": 168}, "structure": {"cell": {"a": 4.474, "b": 4.775, "c": 7.928}, "sites": [["Al", "4e", 0, 0, 0.1912], ["Se", "2c", 0, 0.5, 0], ["O", "4g", 0.1995, 0.1852, 0], ["O", "8h", 0.2257, 0.6632, 0.163]], "relaxed_in": "r²SCAN", "starting_structure": "a calculated one from the Alexandria database"}, "ground_state": {"method": "r²SCAN", "program": "dft", "energy_above_hull_meV_per_atom": 38, "band_gap_eV": 3.47, "magnetic_order": "none"}, "notes_on_the_results": {"notes": ["With 2% less and more volume (steps of 0.02 in ln V), and the shape and atoms relaxed, the pressure changes by +3.50 and −3.24 GPa, which is a bulk modulus of 168 GPa. Each 1% of volume changes a by 0.59%, b by 0.24% and c by 0.17%.", "The r²SCAN gap changes by +134 meV when squeezed and by −132 meV when stretched, so dE/d ln V is −6.67 eV and dE/dP is 39.6 meV per GPa.", "The gap stays direct, so the least direct gap has nearly the same slope."]}, "run_times": {"this_property": ["r²SCAN relaxation in a fixed cell, 6 runs (18 atoms, 224 k-points): from 11 s (3 steps) to 18 s (4 steps) on 16 vCPUs (AMD EPYC), summing to 82 s.", "r²SCAN single point with band energies, 3 runs (18 atoms, 75 k-points): from 14 s (bands at 57 k-points) to 14 s (bands at 44 k-points) on 4 vCPUs (AMD EPYC), summing to 42 s.", "Together these used 25 vCPU-minutes."]}}